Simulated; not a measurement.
{"fragment": "SiHCH3", "formula": "SiCH4", "face": "C54-TiSi₂(111)", "about": "Part of a network of reactions for the thermal atomic layer deposition of TiSi2 on itself. The slab was cut from the crystal at rev-vdW-DF2's lattice (a = 4.805, b = 8.267, c = 8.541 Å), and is 6.9 Å thick, with its lowest 42% of atoms held and Si outermost. In rev-vdW-DF2 it had the lowest surface energy of 26 endings of 9 low-index faces that aren't polar, each in its smallest cell, at chemical potentials midway between those of the film's equilibria with its two neighbouring solids. In rev-vdW-DF2's tests of this slab with Cl, CO and an adatom, a finer k-mesh than the energies' moved an energy of adsorption by up to 0.01 eV (1.1%), a wider cell (where the site was the same) by 0.006 eV (0.5%), and more held layers by 0.04 eV (3.5%), where the percentages are of those energies' mean size. The film is taken to be this form of the crystal, though it may grow in another, or be amorphous.", "method": "Plane-wave PAW DFT. rev-vdW-DF2 made the structures and vibrations, from starts that learned potentials proposed, and r²SCAN+rVV10, optB88-vdW and RPBE are single points on those structures. optB88-vdW is close kin to rev-vdW-DF2, so their agreement shows little, and RPBE has no dispersion, so it binds large fragments too weakly. A star marks what is adsorbed. Each fragment is alone in its cell on a clean face, where a film that grows is crowded and rough. Energies are electronic, with no zero-point energy unless they say so. The slab is Ti24Si48, with its lowest 30 atoms held, in a cell of 1.36 nm² by 25 Å, with a dipole correction. Its k-mesh is 2×2 shifted for structures and 3×3 for energies, which are extrapolated from a Gaussian smearing of 0.2 eV. Each energy had a search for lower electronic states. rev-vdW-DF2's also tested for a magnet, and the other methods have spin only where it found one. Free molecules and solids were relaxed in rev-vdW-DF2 too, in cells and meshes of their own, and each method has one cutoff for them and the slab. Atoms count as bonded within 1.22 times the sum of their covalent radii plus 0.1 Å, and hollows of different stacking aren't told apart. Wavenumbers are with the slab held still, so by the reduced mass the stretch of a bond to one of its atoms is too low, by up to about half where that atom is much the lighter.", "search": "The learned potential PET-MAD relaxed 40 starts, which were made by docking it at random sites. It then tried 16 changes to the lowest. Another learned potential relaxed 96 more starts. DFT relaxed 5 of the proposed structures.", "known_errors": ["Against 9 binding energies of H, O and small molecules on Ru, Rh and Ir, derived from measurements, the mean absolute error was 0.33 eV (29% of the mean size) in rev-vdW-DF2, 0.49 (43%) in r²SCAN+rVV10, 0.33 (29%) in optB88-vdW and 0.29 (25%) in RPBE. In rev-vdW-DF2, all of them were too strong. RPBE's error is mostly that of NH₃ and two alkanes, which it binds too weakly or not at all. In rev-vdW-DF2, 7 differences between them of over 0.2 eV (0.61 on average) were 25% off, and 100% had the right sign. So rev-vdW-DF2 missed our pass mark (0.2 eV and 25%, with differences under 50% off and 85% right in sign). Trends between faces are barely tested. No measured case had a halogen, a precursor or a large ligand, or was on Mo or a compound.", "A random 75 early fragments were searched again, about three times as hard and from another seed. In rev-vdW-DF2 that found a state over 0.1 eV lower (3% of a mean formation energy) in 6 of them, by at most 0.8 eV. The larger ones among them had had about 50 to 65 starts on PET-MAD, where later ones have 112."], "formation_energy_eV": {"reaction": "CH4(g) + SiH4(g) → SiHCH3* + 2 H2(g)", "rev-vdW-DF2": -0.19, "r²SCAN+rVV10": -0.18, "optB88-vdW": -0.11, "RPBE": 0.35, "range": "0.54 eV, 260% of their mean size (0.08 eV without RPBE)", "signs": "differ, but only by RPBE's"}, "in_rev-vdW-DF2": {"bonded": "Si to 2 Si and 1 Ti", "bonds_to_the_slab_Å": {"Si5–Si(s)": [2.46, 2.57], "Si5–Ti(s)": [2.59]}, "own_bonds_Å": {"C1–H2": 1.1, "C1–H3": 1.1, "C1–H4": 1.1, "C1–Si5": 1.89, "Si5–H6": 1.5}, "bader_charge_e": -0.03, "bader_charges_e": {"C1": -0.71, "H2": 0.03, "H3": 0.03, "H4": 0.02, "Si5": 1.24, "H6": -0.63}, "work_function_eV": {"clean": 4.68, "with_it": 4.39}, "d_band_centre_of_the_bonded_atoms_when_clean_eV": 1.13, "largest_move_of_a_slab_atom_Å": 0.08, "wavenumbers_cm-1": "61 70 101 157 219 253 459 657 681 714 868 1215 1393 1399 2080 2936 3010 3035", "poses_and_their_eV_above_it_on_the_structures_mesh": [["Si to 2 Si and 1 Ti", 0.0], ["Si to 2 Si and 1 Ti", 0.05], ["Si to 3 Si and 2 Ti; H to 1 Ti", 0.14], ["Si to 2 Si and 2 Ti; H to 1 Ti", 0.2]], "structure_Å": "C1 0.00 0.00 2.89; H2 -0.43 -0.55 3.74; H3 1.04 0.26 3.14; H4 -0.55 0.94 2.73; Si5 -0.02 -1.08 1.34; H6 0.19 -2.50 1.80; Ti(s) -0.30 -0.01 -1.00; Si(s) 1.61 -1.55 -0.60; Si(s) -1.99 -1.74 0.03"}, "run_times": ["a search for a fragment's poses with the learned potential PET-MAD (78 atoms): 165 s on 16 vCPUs (AMD EPYC).", "relaxations with a learned potential, and not DFT (78 atoms): 5 s on one shared H100.", "rev-vdW-DF2 relaxation of a slab, 6 runs (72 to 78 atoms): 25 to 223 s each on 16 vCPUs (AMD EPYC).", "rev-vdW-DF2 single point on a slab, with a search for lower electronic states, 3 runs (72 to 78 atoms): 14 to 272 s each on 16 vCPUs (AMD EPYC).", "r²SCAN+rVV10 single point on a slab, with a search for lower electronic states, 2 runs (72 to 78 atoms): 85 to 180 s each on 16 vCPUs (AMD EPYC).", "optB88-vdW single point on a slab, with a search for lower electronic states, 2 runs (72 to 78 atoms): 27 to 50 s each on 16 vCPUs (AMD EPYC).", "RPBE single point on a slab, with a search for lower electronic states, 2 runs (72 to 78 atoms): 19 to 38 s each on 16 vCPUs (AMD EPYC).", "rev-vdW-DF2 force constants of an adsorbate by finite differences in the DFT code (78 atoms): 653 s on 16 vCPUs (AMD EPYC)."]}